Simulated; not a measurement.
{"formula": "NaLaFeWO6", "space_group": "P2_1", "property": "vacancy", "of": {"defect": "La vacancy", "charge": 0}, "method": {"name": "r²SCAN+U (U = 2.5 eV on Fe and 3 eV on W) supercell, relaxed in a fixed cell", "program": "dft", "known_error": ""}, "notes": ["It is in an antiferromagnetic supercell of 80 atoms that repeats every 11.1 Å.", "In the compound the chemical potential of La is at most its element's, and wherever it is lower, the vacancy costs less by as much.", "Only the neutral defect was calculated, though in a crystal with a gap a charged one may cost less.", "The values leave out spin–orbit coupling.", "The remaining notes are on the crystal's structure and ground state.", "In our tests on oxides, the gap in r²SCAN with a U missed measured ones by 0.5 eV on average, and was about as often too wide as too narrow.", "With spin–orbit coupling a gap in r²SCAN+U is usually too narrow, so it needn't be nearer the real one than the gap without.", "r²SCAN+U can choose the wrong magnetic order, or give one to a crystal that really has none."], "caution": "Some of these results are doubtful; see the notes after them.", "values": {"formation_energy_with_its_atom_put_in_its_element_eV": 7.74, "element_as": "double hcp La (space group P6_3/mmc)", "change_of_net_moment_muB": 1.0}, "structure": {"cell": {"a": 5.594, "b": 5.629, "c": 7.818, "beta": 90.08}, "sites": [["Na", "2a", 0.2411, 0, 0.4997], ["La", "2a", 0.2555, 0.9378, -0.0006], ["Fe", "2a", 0.2506, 0.47, 0.2545], ["W", "2a", 0.2489, 0.4728, 0.7312], ["O", "2a", 0.0198, 0.777, 0.2804], ["O", "2a", 0.0629, 0.7508, 0.718], ["O", "2a", 0.1717, 0.4879, 0.9963], ["O", "2a", 0.3349, 0.4523, 0.507], ["O", "2a", 0.4556, 0.2117, 0.8018], ["O", "2a", 0.485, 0.1786, 0.1981]], "relaxed_in": "r²SCAN+U (U = 2.5 eV on Fe and 3 eV on W)", "starting_structure": "a calculated one from the Materials Project"}, "ground_state": {"method": "r²SCAN+U", "program": "dft", "energy_above_hull_meV_per_atom": 0, "magnetic_order": "antiferromagnetic"}, "notes_on_the_results": {"notes": ["Those differ slightly, which adds to the error of any difference between the runs, and can by itself fail a check.", "Relaxing moves the nearest atoms: 8 O by 0.06 to 0.29 Å outwards.", "The crystal's gap in r²SCAN+U is 1.99 eV, and the vacancy leaves 9.0 empty states in it, about 1.1 eV above the valence band (from 1.0 to 1.4 eV in this cell), and 1.0 empty states in it, about 1.6 eV above the valence band. Further empty levels lie down to about 0.2 eV under the conduction band.", "If La's charge in the crystal is +3, as was assumed, its vacancy leaves three holes. A U can hold them on single atoms, so relaxations were started with them on chosen atoms, and with none chosen. In the lowest, they go mainly to 1 Fe at 3.4 Å, 1 Fe at 6.4 Å and 1 Fe at 6.5 Å from the empty site. The moment within those atoms' spheres is 4.0 μB, against 3.4 in the crystal. Of the three starts, one ended in that state. The start on 1 Fe at 3.3 Å, 1 Fe at 3.6 Å and 1 Fe at 6.4 Å ended with them on 1 Fe at 3.5 Å, 1 Fe at 6.4 Å and 1 Fe at 6.5 Å, 0.06 eV higher, and with a net moment of 3.0 μB in the cell against the lowest's 1.0. The start with none chosen ended with them on 1 Fe at 3.5 Å, 1 Fe at 3.6 Å and 1 Fe at 6.4 Å, 0.33 eV higher. No start put a lone hole on a single anion. Other placements may be lower.", "A learned potential (PET-OMat) gave DFT its first guess. It also pushed the atoms around this vacancy to look for other minima, and the lowest that it reached in that way led DFT to a higher form. Four further starting structures for DFT had a new bond between two of the vacancy's anions, or one anion moved into the empty site. One of the second kind gave the lowest form. Also relaxed: the same site from a starting structure with an anion in the empty site, 0.05 eV higher (its largest move is O's 0.27 Å); the same site from a pushed guess, 0.10 eV higher (its largest move is O's 0.87 Å and its shortest new contact is Na–O at 2.41 Å); the same site from a starting structure with bonded anions, 0.13 eV higher (its largest move is Na's 0.26 Å); the same site from its first guess, 0.17 eV higher.", "The remaining notes are on the crystal's structure and ground state.", "The lowest calculated mixture of competing phases rests on the fitted energy of Fe, with which that metal's compounds are usually off by 0.1 eV for each of its atoms, and seldom by over 0.3. Alloys and other metal-rich compounds of Fe are left out in r²SCAN+U, and one of them might lower the mixture.", "The ground state's band edges weren't searched for again with spin–orbit coupling, so its gap with that may be too wide."]}, "run_times": {"this_property": ["The learned potential PET-OMat, relaxations of a supercell with a vacancy (79 atoms, 1 defect position): 3.0 min on 16 vCPUs (Intel Xeon).", "r²SCAN+U relaxation in a fixed cell, 21 runs (9 k-points, spin-polarised): from 3.6 min (80 atoms, 8 steps) to 35 min (79 atoms, 18 steps) on 16 vCPUs, summing to 4.3 h.", "r²SCAN+U single point, 6 runs (spin-polarised): from 16 s (40 atoms, 18 k-points) to 1.9 min (79 atoms, 16 k-points) on 16 vCPUs, summing to 6.8 min.", "r²SCAN+U relaxation in a fixed cell (79 atoms, 9 k-points, spin-polarised, 12 steps): 46 min on 16 vCPUs (AMD EPYC).", "Together these used 83 vCPU-hours.", "Its runs, timed or not, include those on the perfect crystal, but not any shared ones behind its element's energy."]}}